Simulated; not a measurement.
{"formula": "Tl3YPu2S6", "space_group": "C2/m", "property": "relaxed structure and formation energy", "method": {"name": "r²SCAN+rVV10", "program": "dft", "known_error": "On compounds of Pa to Cm in our tests, with or without rVV10, it missed over 50 measured formation enthalpies by 0.07 to 0.08 eV per atom and 147 volumes by 2.2% on average."}, "notes": ["A learned potential took the relaxation's first steps, and DFT finished it. No distortion of lower symmetry was looked for, except any that an order of spins or orbitals brings, so the crystal may be unstable against one.", "The values with spin–orbit coupling rest on a further run, with no atom moved and the spins started along c. All the others leave it out. With Pa to Cm we haven't tested the coupling's effect on the formation energy against measurement, and it can differ much between functionals and between programs.", "The hull is built from a list of measured and predicted phases of these elements, in the same method. Most of those were relaxed by a learned potential and then loosely by DFT, which in a few left the potential's cell as it was.", "In our tests the cohesive energies of 22 transition metals missed by 0.4 eV per atom on average, and a compound carries its elements' errors in proportion.", "In our tests the cohesive energies of Th to Cm missed by up to 1 eV per atom.", "Without spin–orbit coupling, which lowers free atoms of Tl, Pb, Bi and Po, the cohesive energy is too high.", "The density takes Pu's mass number as 244.", "A label such as Tl1 counts that element's sites, in the structure's order.", "Our list of phases has no other structure of this formula, so none was compared.", "A partly filled 5f shell has several states in r²SCAN, and a calculation can end in one that is up to 0.1 eV per atom above the lowest, with another gap and another ranking of the magnetic orders.", "The moments on plutonium are the spins alone, without the orbital moment, which opposes the spin and is usually as large or larger. The real moments on plutonium, and their order, may be quite different, or they may vanish. With five 5f electrons plutonium's real moment is about 1 μB at most, and with six it is zero, so a larger spin here doesn't mean a larger real moment.", "Plutonium has no stable isotope, so this crystal is radioactive.", "Its gap is called direct or indirect in the zone of the magnetic cell, which is 4 times as large as the crystal's primitive cell and folds its bands. r²SCAN puts the filled 5f levels of plutonium too high and the empty ones too low, so the real gap may be much wider than r²SCAN's.", "With spin–orbit coupling a gap in r²SCAN+rVV10 is usually too narrow, so it needn't be nearer the real one than the gap without.", "r²SCAN+rVV10 can choose the wrong magnetic order, or give one to a crystal that really has none."], "caution": "Some of these results are doubtful; see the notes after them.", "structure": {"cell": {"a": 7.055, "b": 12.207, "c": 7.758, "beta": 107.59}, "sites": [["Tl", "2a", 0, 0, 0], ["Tl", "4g", 0, 0.3325, 0], ["Y", "2d", 0, 0.5, 0.5], ["Pu", "4h", 0, 0.1666, 0.5], ["S", "4i", 0.239, 0, 0.702], ["S", "8j", 0.2313, 0.3358, 0.7009]], "relaxed_in": "r²SCAN+rVV10", "before_relaxation": {"source": "a calculated one from the Alexandria database", "space_group": "C2/m", "cell": {"a": 7.048, "b": 12.205, "c": 7.841, "beta": 107.41}, "sites": [["Tl", "2a", 0, 0, 0], ["Tl", "4g", 0, 0.3327, 0], ["Y", "2d", 0, 0.5, 0.5], ["Pu", "4h", 0, 0.1666, 0.5], ["S", "4i", 0.2321, 0, 0.6967], ["S", "8j", 0.2321, 0.3333, 0.6963]]}}, "values": {"formation_energy_eV_per_atom": -1.59, "energy_above_hull_meV_per_atom": 0, "cohesive_energy_eV_per_atom": 4.7, "band_gap_eV": 0.87, "gap_is_direct": true, "least_direct_gap_eV": 0.87, "density_g_per_cm3": 7.21, "volume_Å3_per_atom": 26.54, "magnetic_order": "antiferromagnetic", "kind_of_order_is_decided_in_this_method": true, "net_moment_μB_per_formula_unit": 0.0, "formation_energy_with_spin_orbit_eV_per_atom": -1.541, "band_gap_with_spin_orbit_eV": 0.7, "dimensions_of_bonding": 3, "is_polar": false, "nearest_neighbours_Å": {"Y–S": 2.75, "Pu–S": 2.79, "Tl–S": 3.22}, "neighbours": {"Tl1": "6 S (4 at 3.22 and 2 at 3.25 Å) [TlS₆ octahedron, angles 77 to 103°]", "Tl2": "6 S (4 at 3.22 and 2 at 3.25 Å) [TlS₆ octahedron, angles 77 to 102°]", "Y": "6 S (4 at 2.75 and 2 at 2.76 Å) [YS₆ octahedron, angles 86 to 94°]", "Pu": "6 S (2 at 2.79 and 4 at 2.80 Å) [PuS₆ octahedron, angles 85 to 94°]", "S1": "1 Y at 2.76 Å, 2 Pu at 2.80 Å and 3 Tl (2 at 3.22 and 1 at 3.25 Å)", "S2": "1 Y at 2.75 Å, 2 Pu at 2.79 and 2.80 Å and 3 Tl (2 at 3.22 and 1 at 3.25 Å)"}, "lowest_mixture_of_other_formulas": [{"formula": "TlPuS2", "space_group": "R-3m", "share_of_atoms": 0.667, "formation_energy_eV_per_atom": -1.515, "structure_is_from": "Alexandria"}, {"formula": "TlYS2", "space_group": "R-3m", "share_of_atoms": 0.333, "formation_energy_eV_per_atom": -1.736, "structure_is_from": "the Materials Project"}], "energy_above_that_mixture_meV_per_atom": -1}, "notes_on_the_results": {"notes": ["Through its 6 S, each Tl shares edges with 6 Tl, 2 Y and 4 Pu, and corners with 2 Y and 4 Pu. Through its 6 S, Y shares edges with 6 Tl and 6 Pu, and corners with 6 Tl. Through its 6 S, Pu shares edges with 6 Tl, 3 Y and 3 Pu, and corners with 6 Tl.", "The formation energy is relative to hcp Tl, hcp Y (ferromagnetic in r²SCAN+rVV10, unlike the real metal; the moments lower that metal by about 40 meV per Y atom), distorted δ-Pu (not its usual form, antiferromagnetic in r²SCAN+rVV10, unlike the real metal) and orthorhombic S₈.", "In its magnetic order, a distortion shifts atoms by up to 0.02 Å, which is averaged out in the structure that is given.", "Spin–orbit coupling changes the gap by at most a third, and on average narrows the direct gaps by under a third of the least one, so the bands are taken not to be inverted by it. Its band edges weren't searched for again with spin–orbit coupling, so its gap with that may be too wide."]}, "run_times": {"relaxation_and_ground_state": ["The learned potential PET-OMat, first guess at the structure, which DFT may not use (12 atoms): 7 s on 4 vCPUs (Intel Xeon).", "r²SCAN+rVV10 single point (12 atoms, 30 k-points, spin-polarised): 2.9 min on 4 vCPUs (Intel Xeon).", "r²SCAN+rVV10 single point, 12 runs (spin-polarised): from 16 s (12 atoms, 4×4×4 k-mesh, light settings) to 5.1 min (48 atoms, 16 k-points, light settings) on 16 vCPUs, summing to 16 min.", "r²SCAN+rVV10 relaxation, 7 runs (spin-polarised): from 52 s (12 atoms, 192 k-points, 2 steps) to 15 min (24 atoms, 96 k-points, 2 steps) on 16 vCPUs, summing to 51 min.", "r²SCAN+rVV10 relaxation (24 atoms, 32 k-points, spin-polarised, 10 steps): 34 min on 32 vCPUs (Intel Xeon).", "r²SCAN+rVV10 relaxation, with its SCF unconverged (24 atoms, 32 k-points, spin-polarised): 97 s on 16 vCPUs (AMD EPYC).", "r²SCAN+rVV10 single point with band energies, 2 runs (48 atoms, 48 k-points, spin-polarised): 12 min (bands at 26 k-points) and 21 min (bands at 60 k-points) on 32 vCPUs (Intel Xeon).", "r²SCAN+rVV10 single point with band energies (48 atoms, 12 k-points, bands at 13 k-points, spin-polarised): 14 min on 16 vCPUs (Intel Xeon).", "r²SCAN+rVV10+SOC single point with band energies (48 atoms, 12 k-points, bands at 13 k-points): 1.9 h on 16 vCPUs (Intel Xeon).", "Together these used 89 vCPU-hours."]}}